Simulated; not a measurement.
{"formula": "Cr2Ni5Ir", "space_group": "Pbam", "property": "magnetocrystalline anisotropy and orbital moments", "method": {"name": "r²SCAN with spin–orbit coupling, in the projected form, by second variation, summed by tetrahedra, without the spins' canting", "program": "dft", "known_error": "On 20 ferromagnetic metals in our tests, given their measured structures and orders, it had the measured easy direction for 16 and the anisotropy constant within a factor of two for 10, but another order can reverse its sign. r²SCAN has no unique form for spins that can tilt. On 60 random magnets with small cells, in the DFT code but with smearing, older PAW data and coarser k-meshes, the spin–orbit part in its multicollinear form, which we trust less, differed from the projected form's by a median of 21%, and had the other sign for 6."}, "notes": ["The anisotropy field is 2K/M, the magnetic hardness is √(K/μ₀M²), and the bound on the energy product is for a coercivity as large as that field.", "With so heavy an element, second variation can be a third off a self-consistent result.", "The anisotropy is for 0 K, and includes the dipolar energy. We haven't tested the orbital moments against measurements.", "An element's sites are numbered as they come in the structure.", "The remaining notes are on the crystal's structure and ground state.", "r²SCAN puts the magnetic metals Cr, Fe and Co too low in energy beside many of their compounds, so one that has been made can seem unstable, most of all where that element is among its competing phases.", "r²SCAN can give a metal moments that are too large, or that the real one lacks, and can choose the wrong order."], "values": {"anisotropy_constant_MJ_per_m3": 0.71, "anisotropy_energy_meV_per_magnetic_atom": 0.2, "easy_axis": "b", "hard_axis": "c", "direction_is_clear_of_the_k_point_error": true, "anisotropy_field_T": 4.2, "magnetic_hardness_parameter": 2.21, "bound_on_the_energy_product_kJ_per_m3": 36, "spin_magnetisation_T": 0.43, "orbital_moments_μB": {"spins along b": {"Cr": 0.005, "Ni1": 0.02, "Ni2": 0.023, "Ni3": 0.026, "Ir": 0.139}, "spins along a": {"Cr": 0.0, "Ni1": 0.039, "Ni2": 0.023, "Ni3": 0.009, "Ir": 0.14}}}, "structure": {"cell": {"a": 5.075, "b": 10.134, "c": 3.582}, "sites": [["Cr", "4g", 0.2472, 0.1258, 0], ["Ni", "2b", 0, 0, 0.5], ["Ni", "4g", 0.2452, 0.8719, 0], ["Ni", "4h", 0.0005, 0.2493, 0.5], ["Ir", "2d", 0, 0.5, 0.5]], "relaxed_in": "r²SCAN", "starting_structure": "a calculated one from the Alexandria database"}, "ground_state": {"method": "r²SCAN", "program": "dft", "energy_above_hull_meV_per_atom": 29, "magnetic_order": "ferrimagnetic"}, "notes_on_the_results": {"notes": ["Spin–orbit coupling is added to the collinear state by second variation. In r²SCAN the spin moments within atomic spheres are Cr 2.52, Ni1 −0.33, Ni2 −0.35, Ni3 −0.27, Ir −0.49 μB. The magnetic atoms are taken to be those of Cr.", "The easiest direction is b. Spins along a cost 0.203 meV per magnetic atom more, and along c, the hardest, 0.394. The barrier between the first two is K = 0.71 MJ/m³, to within about 0.25 from the k-points and how they are summed.", "In meV per magnetic atom, the energy along a less that along b is made of +0.350 from spin–orbit coupling in second variation with smearing, −0.146 from removing the smearing and +0.000 from the dipolar fields between the atoms (without a sample's shape). Half the change in each element's spin–orbit energy is Cr −0.032, Ni +0.109, Ir +0.326. That splits what two elements cause together equally between them, and would add up to the first part if second order were exact.", "Orbital moments are means over a site's atoms, projected on orthogonalised (Löwdin) atomic orbitals, in second variation, and positive where parallel to the atom's spin.", "The dipolar part is summed over the spin density of the run without spin–orbit coupling. It leaves out each atom's field on itself, taking an atom to be all the points that lie nearest to it.", "In its projected form, r²SCAN sees the spin density only along the direction that is being tested, so a tilt of the spins away from that direction has no exchange field. Symmetry lets the spins cant when they lie along some of these directions. The projected form leaves out the energy of that canting, which can exceed the whole anisotropy, and reverse its sign.", "The finest k-mesh has 5,832 points. The directions' energies are summed on it by tetrahedra, which have no smearing but converge more slowly with the k-mesh. The density, the spin and orbital moments and the elements' shares have a Gaussian smearing of 0.1 eV. The PAW data and the cutoff, of 627 eV, are the defaults of the DFT code."]}, "run_times": {"this_property": ["r²SCAN single point (16 atoms, 216 k-points, spin-polarised): 30 s on 8 vCPUs (Intel Xeon).", "NumPy and SciPy, dipolar sum over the spin density: 5 s on 8 vCPUs (Intel Xeon).", "r²SCAN single point with force-theorem magnetic anisotropy, continued from the converged state, 2 runs (16 atoms, 216 k-points, spin-polarised): 6.7 min (1,728-point k-mesh for the non-self-consistent bands) and 16 min (5,832-point k-mesh for the non-self-consistent bands) on 8 vCPUs (Intel Xeon).", "Together these used 3.1 vCPU-hours."]}}